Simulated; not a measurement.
{"formula": "DyPdZn", "space_group": "P-62m", "property": "electric field gradients and quadrupole couplings", "method": {"name": "r²SCAN", "program": "our DFT code", "known_error": "In our tests on 74 crystals, 83 quadrupole couplings of various elements lay typically 10% from the measured ones, and within 25% four times in five, though small ones can be far off."}, "notes": ["The gradients are for atoms at rest. Vzz is the tensor's principal value of largest size. A coupling is the size of eQVzz/h, for the isotope's tabulated quadrupole moment Q (Stone, IAEA, INDC(NDS)-0833, 2021). A site's number counts its element's sites in the structure's order.", "In our tests on five metals of lanthanides with 4f in the core, each relaxed in both codes, our DFT code's and VASP's gradients at atoms other than the lanthanide and Pt differed by up to a quarter, and small ones and their asymmetries by more.", "Any hyperfine field from the 4f moments of Dy is left out.", "The remaining notes are on the crystal's structure and ground state.", "A real form can lie above another if it is made at high pressure or temperature. DFT can also misrank two forms, as r²SCAN puts rutile above anatase, and hcp Co above bcc.", "Dy is calculated as trivalent, with its 4f electrons held in the core, so their moment and levels are left out. Its PAW file is pslibrary's, regenerated with an added f projector that was set by agreement with VASP."], "caution": "Some of these results are doubtful; see the notes after them.", "values": {"sites": {"Dy": {"Vzz_1e21_V_per_m2": null}, "Pd1": {"Vzz_1e21_V_per_m2": null}, "Pd2": {"Vzz_1e21_V_per_m2": 12.0, "asymmetry": 0.0, "isotope": "105Pd", "quadrupole_coupling_size_MHz": 191, "highest_NQR_line_MHz": 57.4}, "Zn": {"Vzz_1e21_V_per_m2": 1.12, "asymmetry": 0.95, "Vzz_axis": "at right angles to c", "isotope": "67Zn", "quadrupole_coupling_size_MHz": 3.31, "highest_NQR_line_MHz": 0.884}}}, "structure": {"cell": {"a": 7.238, "c": 3.823}, "sites": [["Dy", "3f", 0.4054, 0, 0], ["Pd", "1a", 0, 0, 0], ["Pd", "2d", "1/3", "2/3", 0.5], ["Zn", "3g", 0.7502, 0, 0.5]], "relaxed_in": "r²SCAN", "starting_structure": "a calculated one from the Materials Project"}, "ground_state": {"method": "r²SCAN", "program": "our DFT code", "energy_above_hull_meV_per_atom": 12, "magnetic_order_without_4f_moments": "none"}, "notes_on_the_results": {"notes": ["In 10²¹ V/m², Vzz comes out as −1.7 (asymmetry 0.30) at Dy. That isn't given as a value, since the 4f electrons are frozen as a round shell, which leaves out their own gradient.", "In 10²¹ V/m², Vzz comes out as +0.1 (asymmetry 0.00) at Pd1. That isn't given as a value, since it changes much with the k-points.", "The gradient at Pd2 is what is left of large parts that cancel. In our repeats of gradients over 0.3 × 10²¹ V/m² that passed our other checks, our DFT code's and VASP's sizes differed by over a quarter at 3 of 36 sites of Pd and 12 of 55 of Pt.", "At Pd2, a coarser mesh of k-points may change the gradient by up to a quarter, or by 0.04 × 10²¹ V/m² where it is small.", "Where the asymmetry is near 1, Vzz's sign and axis say little.", "The remaining notes are on the crystal's structure and ground state.", "The crystal lies 12 meV per atom above another structure of this formula, one built by analogy with a form of YPdZn, in space group Pnma."]}, "run_times": {"this_property": ["Our DFT code, r²SCAN single point with electric field gradients (9 atoms, 3,024 k-points): 25 s on 16 vCPUs (AMD EPYC).", "Our DFT code, r²SCAN single point with electric field gradients (9 atoms, 1,377 k-points): 48 s on 4 vCPUs (AMD EPYC).", "Together these used 9.9 vCPU-minutes."]}}